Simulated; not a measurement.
{"formula": "Na4MgGe2Se6", "space_group": "C2", "property": "effective masses", "method": {"name": "r²SCAN without spin–orbit coupling or phonons, as the bare bands' conductivity masses, averaged over each edge's carriers at 300 K", "program": "The DFT code and BoltzTraP2 26.3.1", "known_error": "In our tests against HSE06 with spin–orbit coupling, r²SCAN's mean masses were 8% off for the electrons of 12 semiconductors and 13% off for the holes of nine, which were mostly too light."}, "notes": ["A carrier's mass is the harmonic mean over directions.", "The distance to the next band is the least at one k-point, among the states within 0.1 eV of the edge.", "Coordinates of k are in the reciprocal axes of the conventional cell.", "The remaining notes are on the crystal's structure and ground state.", "The gap in r²SCAN is typically 20 to 30% too narrow, by our tests."], "structure": {"cell": {"a": 7.74, "b": 11.987, "c": 7.103, "beta": 106.85}, "sites": [["Na", "2a", 0, 0, 0], ["Na", "2a", 0, 0.3093, 0], ["Na", "2a", 0, 0.6753, 0], ["Na", "2b", 0, 0.8465, 0.5], ["Mg", "2b", 0, 0.485, 0.5], ["Ge", "4c", 0.1627, 0.1617, 0.5562], ["Se", "4c", 0.2255, 0.504, 0.2507], ["Se", "4c", 0.2292, 0.6507, 0.7207], ["Se", "4c", 0.2326, 0.3313, 0.7354]], "relaxed_in": "r²SCAN", "starting_structure": "a calculated one from the Materials Project"}, "values": {"electron_mass_mₑ": 0.79, "electron_masses_by_direction_mₑ": {"at 7° from [101]": 0.54, "along b": 0.58, "at 2° from [10−1]": 4.3}, "electron_density_of_states_mass_mₑ": 1.4, "effective_density_of_conduction_states_at_300_K_per_cm3": 4.2e+19, "conduction_bottom_at": "near k = (0.15, 0, 0.38)", "distance_to_the_next_conduction_band_eV": 1.14, "hole_mass_mₑ": 1.9, "hole_masses_by_direction_mₑ": {"normal to the bc plane": 1.1, "along b": 2.1, "along c": 7.8}, "hole_density_of_states_mass_mₑ": 3.5, "effective_density_of_valence_states_at_300_K_per_cm3": 1.6e+20, "valence_top_at": "near k = (0.28, 0, 0.19)", "distance_to_the_next_valence_band_eV": 0.14}, "ground_state": {"method": "r²SCAN", "program": "dft", "energy_above_hull_meV_per_atom": 0, "magnetic_order": "none"}, "run_times": {"this_property": ["r²SCAN single point with band energies, 5 runs (13 atoms, 30 k-points): from 11 s (bands at 55 k-points) to 43 s (bands at 320 k-points) on 16 vCPUs (AMD EPYC), summing to 2.6 min.", "r²SCAN single point with band energies (13 atoms, 30 k-points, bands at 2 k-points): 13 s on 4 vCPUs (AMD EPYC).", "BoltzTraP2, band interpolation and Boltzmann transport (13 atoms, 4 bands, 524 irreducible k-points): 5 s on 4 vCPUs (Intel Xeon).", "Together these used 43 vCPU-minutes."]}}